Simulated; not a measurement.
{"formula": "Ca3Rh2(SeO3)6", "space_group": "R-3c", "property": "electric field gradients and quadrupole couplings", "method": {"name": "r²SCAN", "program": "dft", "known_error": "In our tests on 74 crystals, 83 quadrupole couplings of various elements lay typically 10% from the measured ones, and within 25% four times in five, though small ones can be far off."}, "notes": ["The gradients are for atoms at rest. Vzz is the tensor's principal value of largest size. A coupling is the size of eQVzz/h, for the isotope's tabulated quadrupole moment Q (Stone, IAEA, INDC(NDS)-0833, 2021). A site's number counts its element's sites in the structure's order.", "The remaining notes are on the crystal's structure and ground state.", "In our tests on compounds of Rh, Ir, Pd, Pt or Au with oxygen or a halogen, the gap in r²SCAN was typically 30 to 50% narrower than HSE06's, which may itself be too wide."], "caution": "Some of these results are doubtful; see the notes after them.", "values": {"sites": {"Ca": {"Vzz_1e21_V_per_m2": 1.65, "asymmetry": 0.39, "isotope": "43Ca", "quadrupole_coupling_size_MHz": 1.62, "highest_NQR_line_MHz": 0.343}, "Rh1": {"Vzz_1e21_V_per_m2": -0.44, "asymmetry": 0.0}, "Rh2": {"Vzz_1e21_V_per_m2": -0.49, "asymmetry": 0.0}, "Se": {"Vzz_1e21_V_per_m2": -35.8, "asymmetry": 0.11}, "O1": {"Vzz_1e21_V_per_m2": 14.7, "asymmetry": 0.13, "Vzz_axis": "towards a neighbouring Se", "isotope": "17O", "quadrupole_coupling_size_MHz": 9.11, "highest_NQR_line_MHz": 2.72}, "O2": {"Vzz_1e21_V_per_m2": 13.2, "asymmetry": 0.67, "Vzz_axis": "towards a neighbouring Se", "isotope": "17O", "quadrupole_coupling_size_MHz": 8.15, "highest_NQR_line_MHz": 2.28}, "O3": {"Vzz_1e21_V_per_m2": 13.4, "asymmetry": 0.85, "Vzz_axis": "at 14° to its shortest bond (to Se)", "isotope": "17O", "quadrupole_coupling_size_MHz": 8.27, "highest_NQR_line_MHz": 2.24}}}, "structure": {"cell": {"a": 8.489, "c": 39.378}, "sites": [["Ca", "18e", 0.4076, 0, 0.25], ["Rh", "6a", 0, 0, 0.25], ["Rh", "6b", 0, 0, 0], ["Se", "36f", 0.0119, 0.2984, 0.8035], ["O", "36f", 0.0608, 0.2298, 0.3913], ["O", "36f", 0.0661, 0.211, 0.032], ["O", "36f", 0.0948, 0.2207, 0.2183]], "relaxed_in": "r²SCAN", "starting_structure": "a guess, made by putting other elements into another crystal's structure, and relaxing or resizing it with learned potentials"}, "ground_state": {"method": "r²SCAN", "program": "dft", "energy_above_hull_meV_per_atom": 0, "magnetic_order": "none"}, "notes_on_the_results": {"notes": ["By Löwdin's projections, O1's p orbital along the axis of Vzz holds 1.38 electrons, and the two across it 1.78 each on average; O2's p orbital along the axis of Vzz holds 1.40 electrons, and the two across it 1.77 each on average; O3's p orbital along the axis of Vzz holds 1.40 electrons, and the two across it 1.77 each on average. These counts move charge from anions to cations, so they compare only between sites with like neighbours, and to about 0.03 electron. In our tests such counts followed large changes of a gradient, but not always those of about 10%.", "Where the asymmetry is near 1, Vzz's sign and axis say little."]}, "run_times": {"this_property": ["r²SCAN single point with electric field gradients (58 atoms, 49 k-points): 15 s on 16 vCPUs (Intel Xeon).", "r²SCAN single point (58 atoms, 49 k-points): 31 s on 16 vCPUs (Intel Xeon).", "Together these used 12 vCPU-minutes."]}}